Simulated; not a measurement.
{"formula": "SrIn2Ge2", "space_group": "P-3m1", "property": "Bader charges", "method": {"name": "r²SCAN, with Bader's analysis of the density", "program": "our DFT code", "known_error": "In our tests on over 100 crystals, our DFT code's and VASP's mean charges of an element differed by 0.01 e in the median, and by about 0.3 e at most, in perchlorates, where our DFT code's match a calculation with all the electrons."}, "notes": ["A Bader charge is not an oxidation state: in a salt it's usually smaller, and in an alloy it also counts how the atoms share the space.", "Our own script averages the atoms' charges, and gives any maximum of the density on a bond between two like atoms of a non-metal or metalloid to those atoms.", "Electrons between the atoms, as in an electride, count as an atom's unless the density has a maximum there."], "values": {"mean_charges_e": {"Sr": 1.4, "In": 0.37, "Ge": -1.07}, "mean_basin_volumes_Å3": {"Sr": 20.4, "In": 25.2, "Ge": 31.5}}, "structure": {"cell": {"a": 4.497, "c": 7.634}, "sites": [["Sr", "1a", 0, 0, 0], ["In", "2d", "1/3", "2/3", 0.3637], ["Ge", "2d", "1/3", "2/3", 0.7466]], "relaxed_in": "r²SCAN", "starting_structure": "a calculated one from the Alexandria database"}, "ground_state": {"method": "r²SCAN", "program": "our DFT code", "energy_above_hull_meV_per_atom": 0, "magnetic_order": "none"}, "run_times": {"this_property": ["Our DFT code, r²SCAN single point with Bader charges (5 atoms, 847 k-points): 16 s on 4 vCPUs (AMD EPYC)."]}}